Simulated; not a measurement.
{"formula": "Rb2CdO2", "space_group": "Pbcn", "property": "band gap", "method": {"name": "HSE06, without phonons or spin–orbit coupling, but for the values that name the coupling", "program": "dft", "known_error": "In our tests on 31 oxides and halides of Zn, Cd, Ga, In, Ge, Sn or Sb, HSE06's gap was nearly always narrower than the measured one, by 0.55 eV on average."}, "notes": ["Coordinates of k are in the reciprocal axes of the conventional cell."], "caution": "The crystal's structure or ground state is in some doubt; see the notes after the results.", "structure": {"cell": {"a": 10.598, "b": 6.373, "c": 6.272}, "sites": [["Rb", "8d", 0.1556, 0.1103, 0.0991], ["Cd", "4c", 0, 0.5356, 0.25], ["O", "8d", 0.0959, 0.3112, 0.4825]], "relaxed_in": "r²SCAN", "starting_structure": "a calculated one from the Materials Project"}, "values": {"band_gap_eV": 2.68, "gap_type": "indirect", "valence_top_at": "zone-boundary point k = (0.5, 0.5, 0)", "conduction_bottom_at": "Γ", "least_direct_gap_eV": 2.72, "least_direct_gap_at": "Γ", "band_gap_with_spin_orbit_eV": 2.67}, "ground_state": {"method": "r²SCAN", "program": "dft", "energy_above_hull_meV_per_atom": 0, "band_gap_eV": 1.83, "magnetic_order": "none"}, "notes_on_the_results": {"notes": ["The gap with spin–orbit coupling is HSE06's, less the 0.01 eV that the coupling takes from the gap in r²SCAN on this structure.", "The remaining notes are on the crystal's structure and ground state.", "Learned potentials relaxed some other structures of this formula and put them higher, and DFT didn't calculate them, so one may still be lower."]}, "run_times": {"this_property": ["HSE06 single point with band energies (20 atoms, 24 k-points, bands at 4 k-points): 22 s on 16 vCPUs (AMD EPYC).", "r²SCAN+SOC single point with band energies (20 atoms, 24 k-points, with a search for the band edges over many further k-points): 19 s on 16 vCPUs (AMD EPYC).", "Together these used 11 vCPU-minutes.", "Of these, the runs added for a study of the band edges with spin–orbit coupling (methods run: r²SCAN+SOC) used 5.1 vCPU-minutes.", "A calculation may also rest on runs that weren't added for it."]}}